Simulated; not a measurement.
{"formula": "C22H40N2O4", "space_group": "P-1", "property": "band gap", "method": {"name": "HSE06, without phonons or spin–orbit coupling, but for the values that name the coupling", "program": "dft", "known_error": "In our tests on crystals of molecules or rare-gas atoms, HSE06's gap was 2 to 4.6 eV narrower than our G₀W₀'s and 3.8 narrower than one measured band gap, though 0.3 above one edge of absorption."}, "notes": ["Coordinates of k are in the reciprocal axes of the conventional cell."], "values": {"band_gap_eV": 4.78, "gap_type": "indirect, but nearly direct", "valence_top_at": "zone-boundary point k = (0.5, 0, 0)", "conduction_bottom_at": "zone-boundary point k = (0, 0.5, −0.5)", "least_direct_gap_eV": 4.79, "least_direct_gap_at": "zone-boundary point k = (0, 0, 0.5)", "band_gap_with_spin_orbit_eV": 4.78}, "structure": {"cell": {"a": 5.402, "b": 6.75, "c": 15.539, "alpha": 92.29, "beta": 82.11, "gamma": 75.71}, "sites": [["C", "2i", 0.0328, 0.5154, 0.1442], ["C", "2i", 0.1698, 0.7561, 0.5581], ["C", "2i", 0.1796, 0.5363, 0.5792], ["C", "2i", 0.2175, 0.1829, 0.2118], ["C", "2i", 0.2278, 0.4018, 0.1968], ["C", "2i", 0.3356, 0.9008, 0.9725], ["C", "2i", 0.3676, 0.4527, 0.6416], ["C", "2i", 0.3744, 0.2318, 0.6604], ["C", "2i", 0.4244, 0.0811, 0.2648], ["C", "2i", 0.4302, 0.8591, 0.2806], ["C", "2i", 0.4666, 0.197, 0.9838], ["H", "2i", -0.0143, 0.5253, 0.6067], ["H", "2i", 0.0261, 0.1818, 0.2454], ["H", "2i", 0.0373, 0.8077, 0.5115], ["H", "2i", 0.084, 0.223, 0.9022], ["H", "2i", 0.1061, 0.862, 0.6165], ["H", "2i", 0.1992, 0.4932, 0.2589], ["H", "2i", 0.1814, 0.2227, 0.6902], ["H", "2i", 0.2048, 0.8196, 0.949], ["H", "2i", 0.2323, 0.4361, 0.5188], ["H", "2i", 0.2401, 0.0942, 0.1494], ["H", "2i", 0.2371, 0.8497, 0.3102], ["H", "2i", 0.3179, 0.55, 0.7028], ["H", "2i", 0.3604, 0.7707, 0.5296], ["H", "2i", 0.3943, 0.1701, 0.3278], ["H", "2i", 0.4199, 0.4082, 0.1652], ["H", "2i", 0.3851, 0.9114, 0.7682], ["H", "2i", 0.4184, 0.1363, 0.5986], ["H", "2i", 0.4365, 0.3561, 0.9691], ["H", "2i", 0.4377, 0.5389, 0.3866], ["H", "2i", 0.4735, 0.7668, 0.2182], ["O", "2i", 0.0538, 0.7044, 0.1328], ["O", "2i", 0.1284, 0.5558, 0.885], ["N", "2i", 0.3036, 0.0976, 0.9566]], "relaxed_in": "r²SCAN+rVV10", "starting_structure": "a measured one from the Crystallography Open Database"}, "ground_state": {"method": "r²SCAN+rVV10", "program": "dft", "energy_above_hull_meV_per_atom": 91, "band_gap_eV": 3.45, "magnetic_order": "none"}, "notes_on_the_results": {"notes": ["Spin–orbit coupling doesn't change the gap in r²SCAN on this structure, and so is taken not to change HSE06's.", "The remaining notes are on the crystal's structure and ground state.", "Its volume ends 9% smaller than in the measured structure from which it began. The calculation leaves out thermal and zero-point expansion."]}, "run_times": {"this_property": ["HSE06 single point with band energies (68 atoms, 12 k-points, bands at 6 k-points): 41 s on 16 vCPUs (Intel Xeon).", "r²SCAN single point, 2 runs (68 atoms): 12 s (24 k-points) and 28 s (84 k-points) on 16 vCPUs (Intel Xeon).", "r²SCAN single point with band energies, 2 runs (68 atoms, 24 k-points): 8 s (bands at 29 k-points) and 33 s (bands at 54 k-points) on 16 vCPUs.", "r²SCAN+SOC single point with band energies (68 atoms, 24 k-points, with a search for the band edges over many further k-points): 37 s on 16 vCPUs (Intel Xeon).", "Together these used 42 vCPU-minutes.", "Of these, the runs added for a study of the band edges with spin–orbit coupling (methods run: r²SCAN, r²SCAN+SOC) used 31 vCPU-minutes.", "A calculation may also rest on runs that weren't added for it."]}}